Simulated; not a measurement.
{"formula": "CaS", "space_group": "Fm-3m", "property": "the electronic and static permittivities, Born charges and optical vibrations at Γ", "method": {"name": "the dielectric response, starting from the crystal as relaxed in r²SCAN0", "program": "our DFT code", "run_in": "r²SCAN0", "as_run": ["Our DFT code calculated the response to a field and the vibrations at Γ by perturbation theory in r²SCAN0, for the relaxed crystal."], "by_quantity": ["birefringence: r²SCAN0, of the electrons alone, at long wavelengths; in size", "refractive index: r²SCAN0, of the electrons alone, at long wavelengths"], "in_general": "Perturbation theory gives the electronic permittivity and, except in most magnets, the Born charges. Where it can't take the ground state's functional, another stands in. Harmonic vibrations give the ions' part. Against measurements, r²SCAN's electronic permittivity was typically 5% off (HSE06's 2%), at worst 31% high or 66% low, and the top frequency 3%. Across 120 crystals, r²SCAN's static permittivity was typically 4% off below 20, and 21% above. Our DFT code gives the electrons' response and force constants. A repeat uses VASP. Our own scripts take slopes where runs give only forces or Berry phases, impose symmetry and sum rules, find the modes, and apply Gonze and Lee's formulas."}, "notes": ["Our DFT code calculated the response to a field and the vibrations at Γ by perturbation theory in r²SCAN0, for the relaxed crystal."], "structure": {"cell": {"a": 5.696}, "sites": [["Ca", "4a", 0, 0, 0], ["S", "4b", 0.5, 0.5, 0.5]], "relaxed_in": "r²SCAN0", "starting_structure": "a measured one from the Crystallography Open Database"}, "values": {"electronic_permittivity": 4.22, "static_permittivity": 10.0, "refractive_index": 2.055, "birefringence": 0, "lowest_optical_vibration_at_Γ_in_cm⁻¹": 232, "highest_vibration_at_Γ_without_the_longitudinal_shift_in_cm⁻¹": 232, "highest_vibration_at_Γ_with_the_longitudinal_shift_in_cm⁻¹": 358}, "notes_on_the_results": {"notes": ["Electronic permittivity ε∞, with the ions held: 4.22. Well below the gap and above the vibrations, the mean gives a refractive index of 2.055.", "Born charges in e, as means over directions: Ca +2.29, S −2.29.", "Static permittivity, with the ions free and the cell held: 10.0. The ions' part comes from the vibration at 232 cm⁻¹, whose kinetic energy is 56% S and 44% Ca.", "Optical vibrations at Γ, without the longitudinal shift, in cm⁻¹: 232* (×3). Those marked * are infrared-active. With the field that a long polar wave brings, the highest frequency in any direction is 358 cm⁻¹."]}, "run_times": {"this_calculation": ["Our DFT code, r²SCAN0 DFPT Γ-point phonons with their ground state (2 atoms, 6×6×6 k-mesh): 32 s on 16 vCPUs (AMD EPYC).", "Our DFT code, r²SCAN0 single point (2 atoms, 4×4×4 k-mesh): 7 s on 16 vCPUs (Intel Xeon).", "Our DFT code, r²SCAN0 DFPT permittivity and Born charges with their ground state, 2 runs (2 atoms): 5 s (4×4×4 k-mesh) and 18 s (6×6×6 k-mesh) on 16 vCPUs.", "Together these used 17 vCPU-minutes."]}}